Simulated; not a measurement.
{"formula": "C6H5N3", "space_group": "P2_1/m", "property": "band gap under pressure", "method": {"name": "r²SCAN+rVV10, from cells of slightly less and more volume with the shape and atoms relaxed, at 0 K", "program": "dft", "known_error": "In our tests of r²SCAN on nine mostly stiff crystals without moments, the gap's dE/d ln V was on average 1.0 eV from the measured one and its dE/dP 7 meV per GPa, though a soft crystal's error per GPa can be many times that."}, "notes": ["Its molecules, chains or layers are only weakly bound to one another, so the modulus, and any slope per GPa, is rough.", "The remaining notes are on the crystal's structure and ground state.", "In a crystal of molecules, the gap in r²SCAN+rVV10 was typically 35 to 45% narrower than by G₀W₀ in our tests."], "caution": "Some of these results are doubtful; see the notes after them.", "structure": {"cell": {"a": 3.784, "b": 7.747, "c": 9.302, "beta": 84.87}, "sites": [["C", "2e", 0.0952, 0.25, 0.1547], ["C", "2e", 0.2834, 0.25, 0.0169], ["C", "2e", 0.4316, 0.25, 0.8964], ["C", "2e", 0.6938, 0.25, 0.4098], ["C", "4f", 0.0134, 0.5974, 0.7738], ["H", "2e", 0.5562, 0.25, 0.789], ["H", "4f", 0.0578, 0.5264, 0.1773], ["H", "4f", 0.3799, 0.1349, 0.5701], ["N", "2e", 0.4883, 0.25, 0.5346], ["N", "4f", 0.2092, 0.5952, 0.6488]], "relaxed_in": "r²SCAN+rVV10", "starting_structure": "a measured one from the Crystallography Open Database"}, "values": {"gap_slope_with_pressure_meV_per_GPa": -1.3, "gap_slope_with_log_volume_eV": 0.02, "least_direct_gap_slope_with_log_volume_eV": 0.43, "hydrostatic_bulk_modulus_GPa": 12.9}, "ground_state": {"method": "r²SCAN+rVV10", "program": "dft", "energy_above_hull_meV_per_atom": 308, "band_gap_eV": 3.09, "magnetic_order": "none"}, "notes_on_the_results": {"notes": ["With 2% less and more volume (steps of 0.02 in ln V), and the shape and atoms relaxed, the pressure changes by +0.28 and −0.24 GPa, which is a bulk modulus of 12.9 GPa. Each 1% of volume changes a by 0.65%, b by 0.22% and c by 0.16%, and the angles too.", "The r²SCAN+rVV10 gap changes by −2 meV when squeezed and by −1 meV when stretched, so dE/d ln V is 0.02 eV and dE/dP is −1.3 meV per GPa. The two sides differ, so that slope is rough.", "The least direct gap changes by −8 meV when squeezed and by +9 meV when stretched, so its dE/d ln V is 0.43 eV and its dE/dP is −33.4 meV per GPa.", "A slope of under 1 eV in the volume is within the method's error, so even its sign is unsure.", "The remaining notes are on the crystal's structure and ground state.", "Its volume ends 6% smaller and its cell's a ends 13% shorter than in the measured structure from which it began. The calculation leaves out thermal and zero-point expansion."]}, "run_times": {"this_property": ["r²SCAN+rVV10 relaxation in a fixed cell, 9 runs (28 atoms, 144 k-points): from 9 s (1 step) to 22 s (8 steps) on 16 vCPUs (AMD EPYC), summing to 2.2 min.", "r²SCAN+rVV10 single point with band energies, 3 runs (28 atoms, 45 k-points, bands at 64 k-points): 6 to 7 s each on 16 vCPUs (AMD EPYC), summing to 19 s.", "Together these used 41 vCPU-minutes."]}}